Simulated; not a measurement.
{"formula": "BiNiIO6", "space_group": "P-31c", "property": "altermagnetism and spin splitting", "method": {"name": "r²SCAN", "program": "dft", "known_error": "Its classing of a given order agreed with a second analysis for all 137 antiferromagnets in our tests, so it is as sure as the calculated order and structure."}, "notes": ["The values leave out spin–orbit coupling.", "The remaining notes are on the crystal's structure and ground state.", "With spin–orbit coupling a gap in r²SCAN is usually too narrow, so it needn't be nearer the real one than the gap without.", "r²SCAN can choose the wrong magnetic order, or give one to a crystal that really has none."], "caution": "The crystal's structure or ground state is in some doubt; see the notes after the results.", "structure": {"cell": {"a": 5.196, "c": 9.91}, "sites": [["Bi", "2b", 0, 0, 0], ["Ni", "2c", "1/3", "2/3", 0.25], ["I", "2d", "2/3", "1/3", 0.25], ["O", "12i", 0.0216, 0.3784, 0.6422]], "relaxed_in": "r²SCAN", "starting_structure": "a calculated one from the Alexandria database"}, "values": {"is_altermagnet": false, "largest_spin_moment_within_a_sphere_μB": 1.64}, "ground_state": {"method": "r²SCAN", "program": "dft", "energy_above_hull_meV_per_atom": 0, "magnetic_order": "antiferromagnetic"}, "notes_on_the_results": {"notes": ["In the calculated order, spins are opposed in 2/3 of the Ni–Ni pairs at 5.20 Å and in 1/3 at 5.79 Å. The real crystal's pattern can be another.", "It isn't an altermagnet, since a translation takes one spin's atoms to the other's, which makes the two spins' bands the same at every k-point. None of the orders that were searched is one.", "The remaining notes are on the crystal's structure and ground state.", "The ground state's band edges weren't searched for again with spin–orbit coupling, so its gap with that may be too wide.", "Without a U, the gap in r²SCAN of a compound with moments on an open d shell can be several times too narrow."]}}